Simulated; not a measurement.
{"formula": "Hf3NbFe2", "space_group": "P4/mmm", "property": "electric field gradients and quadrupole couplings", "method": {"name": "r²SCAN", "program": "dft", "known_error": "In our tests on 74 crystals, none a known magnet or with a U, 83 quadrupole couplings lay typically 10% from the measured ones, but small ones can be far off, and in four salts with nearly degenerate d orbitals Fe's Mössbauer splittings were mostly 1.6 to 3 times too large."}, "notes": ["Spin–orbit coupling is left out, which can move the gradients at and beside Hf. In our tests it moved some heavy elements' by next to nothing, and Bi's in Bi₂Se₃ by over half.", "The gradients are those of the magnetic state, whose order, uneven filling of the orbitals or slight distortion can give a site a gradient or an asymmetry that the structure's symmetry forbids.", "The remaining notes are on the crystal's structure and ground state.", "r²SCAN puts the magnetic metals Cr, Fe and Co too low in energy beside many of their compounds, so one that has been made can seem unstable, most of all where that element is among its competing phases.", "r²SCAN can give a metal moments that are too large, or that the real one lacks, and can choose the wrong order."], "caution": "Some of these results are doubtful; see the notes after them.", "structure": {"cell": {"a": 3.165, "c": 10.225}, "sites": [["Hf", "1a", 0, 0, 0], ["Hf", "2g", 0, 0, 0.302], ["Nb", "1d", 0.5, 0.5, 0.5], ["Fe", "2h", 0.5, 0.5, 0.1538]], "relaxed_in": "r²SCAN", "starting_structure": "a calculated one from the Alexandria database"}, "values": {"sites": null}, "ground_state": {"method": "r²SCAN", "program": "dft", "energy_above_hull_meV_per_atom": 85, "magnetic_order": "antiferromagnetic"}, "notes_on_the_results": {"notes": ["The gradients are for atoms at rest. Vzz is the tensor's principal value of largest size, in 10²¹ V/m², and η its asymmetry. C_Q is the size of eQVzz/h, for ⁹³Nb, which has spin 9/2 and Q = −320 mb (Stone, IAEA, INDC(NDS)-0833, 2021). A site's number counts its element's sites in the structure's order. None is given as a value, since a gradient at Nb didn't settle.", "The gradient at Nb didn't settle, since its Vzz of about +0.16 changes by 0.10 on a coarser mesh of k-points.", "Vzz at other sites: Hf1 +3.22, Hf2 +2.32, Fe +0.14. Vzz at Fe is unsure, since it changes much with the k-points.", "At another element's site that isn't called unsure, a coarser mesh of k-points may change the gradient by up to a quarter, or by 0.04 × 10²¹ V/m² where it is small."]}, "run_times": {"this_property": ["r²SCAN single point with electric field gradients, 2 runs (12 atoms, spin-polarised): 50 s (484 k-points) and 95 s (900 k-points) on 16 vCPUs (Intel Xeon)."]}}